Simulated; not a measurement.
{"formula": "ZnAl10O16", "space_group": "R3m", "property": "surface energy and band edges", "of": {"face": "(1 0 -1 1)", "terminations": ["3 O, with O at 0.20 Å beneath it as cut", "3 O, with O at 0.15 Å beneath it as cut"]}, "method": {"name": "r²SCAN on a slab", "program": "dft"}, "notes": ["The cut breaks 13.5 Al–O (1.84 to 1.98 Å) and 1.9 Zn–O (1.93 Å) bonds per nm², for the two new faces together.", "The slab's two sides differ, so its energy and stress are their means, and any pair of numbers is in the order of the terminations.", "The slab is bare and stoichiometric. A learned potential (PET-OMat) chose its cut.", "The remaining notes are on the crystal's structure and ground state.", "The gap in r²SCAN is typically 20 to 30% too narrow, by our tests."], "caution": "Some of these results are doubtful; see the notes after them.", "values": {"mean_surface_energy_J_per_m2": null, "ionisation_energy_eV": null, "electron_affinity_eV": null}, "structure": {"cell": {"a": 5.656, "c": 27.116}, "sites": [["Zn", "3a", 0, 0, 0.0002], ["Al", "3a", 0, 0, 0.1185], ["Al", "3a", 0, 0, 0.3118], ["Al", "3a", 0, 0, 0.5001], ["Al", "3a", 0, 0, 0.6213], ["Al", "9b", 0.1615, 0.8385, 0.8895], ["Al", "9b", 0.1686, 0.8314, 0.3968], ["O", "3a", 0, 0, 0.1874], ["O", "3a", 0, 0, 0.4344], ["O", "3a", 0, 0, 0.6878], ["O", "3a", 0, 0, 0.9273], ["O", "9b", 0.1542, 0.8458, 0.2676], ["O", "9b", 0.165, 0.835, 0.7629], ["O", "9b", 0.166, 0.834, 0.5237], ["O", "9b", 0.1875, 0.8125, 0.0217]], "relaxed_in": "r²SCAN", "starting_structure": "a calculated one from the Materials Project", "slab": {"atoms": 135, "thickness_A": 24.1, "surface_cell": {"a": 5.66, "b": 9.61, "gamma": 107.1}}}, "ground_state": {"method": "r²SCAN", "program": "dft", "energy_above_hull_meV_per_atom": 29, "magnetic_order": "none"}, "notes_on_the_results": {"notes": ["As cut, the slab has an electric field inside, from a polar cut or from charge that passes between its sides, and it wasn't relaxed. Another termination of this face needn't have one. Such a field tilts a slab's levels, and makes its energy depend on its thickness. So its figures are unreliable, and none is given as a value."], "on_the_method": {"known_error": "None applies, since it gives no value."}}, "run_times": {"this_property": ["The learned potential PET-OMat, first guess at the structure, which DFT may not use (27 atoms): 12 s on 4 vCPUs (AMD EPYC).", "The learned potential PET-OMat, screening and relaxations of candidate slabs, 8 runs: from 11 s (at most 128 atoms) to 6.5 min (at most 128 atoms, 9 faces) on 16 vCPUs, summing to 26 min.", "r²SCAN single point, 21 runs: from 14 s (27 atoms, 88 k-points) to 9.5 min (216 atoms, 30 k-points, cell with vacuum) on 16 vCPUs (AMD EPYC), summing to 61 min.", "r²SCAN single point, 5 runs (27 atoms): from 24 s (48 k-points) to 41 s (80 k-points) on 4 vCPUs (AMD EPYC), summing to 2.5 min.", "r²SCAN relaxation in a fixed cell, 2 runs (4 k-points, cell with vacuum): 39 s (108 atoms, 5 steps) and 1.7 min (162 atoms, 6 steps) on 16 vCPUs (AMD EPYC).", "r²SCAN single point with band energies (162 atoms, 9 k-points, bands at 14 k-points, cell with vacuum): 3.2 min on 16 vCPUs (AMD EPYC).", "r²SCAN single point with band energies, 2 runs (27 atoms, bands at 1 k-point): 14 s (25 k-points) and 16 s (32 k-points) on 4 vCPUs (AMD EPYC).", "HSE06 single point with band energies (27 atoms, 25 k-points, bands at 1 k-point): 23 s on 16 vCPUs (Intel Xeon).", "HSE06 single point (108 atoms, 4 k-points, cell with vacuum): 88 min on 16 vCPUs (AMD EPYC).", "Together these used 48 vCPU-hours.", "These runs were for 7 cuts of its faces together."]}}